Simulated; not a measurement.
{"formula": "CoSi2", "space_group": "Fm-3m", "property": "phonon spectrum", "method": {"name": "harmonic phonons by finite displacements in r²SCAN", "program": "The DFT code for the forces and phonopy 4.13 for the interpolation, with our own scripts for the force constants and sums", "known_error": "In our tests on crystals that r²SCAN makes metals without moments, the entropy at 298 K was typically 2% from the measured one and at worst 13% too low (13 crystals), the highest optical frequency at Γ, without any longitudinal shift, typically 4% and at worst 14% (14), and the zone's boundary wasn't tested."}, "notes": ["The force constants are from frozen waves at 8 distinct wavevectors, on a superlattice that is at least 15 Å across.", "The electrons are smeared by 0.15 eV, which weakens any anomaly that comes from the Fermi surface.", "The sums over the modes are given whether or not the crystal survives to each temperature, and leave out anharmonicity, thermal expansion and the electrons' part.", "The k-points can move a metal's low modes far: in our tests a denser mesh raised one by half in one metal, and made a large imaginary one real in another.", "An instability that the Fermi surface causes between the calculated wavevectors could be missed, as could a weak one to a uniform strain.", "The Debye temperature is that of a Debye spectrum with the same mean frequency, and can lie far from the usual one, which rests on the sound waves.", "The dispersion's lines are in the reciprocal axes of the conventional cell, and run from Γ up to the wave that doubles the primitive cell. A point with * is interpolated, which is least sure for the lowest branches, and can make a real mode imaginary."], "values": {"has_imaginary_modes": false, "highest_frequency_cm-1": 397, "optical_frequencies_at_gamma_cm-1": [338, 338, 338, 348, 348, 348], "frequencies_at_zone_boundary_cm-1": {"L": [127, 127, 317, 324, 324, 352, 365, 370, 370], "X": [199, 199, 273, 284, 284, 300, 387, 389, 389]}, "dispersion_cm-1": {"(ζ, 0, 0)": {"ζ = 0": [0, 0, 0, 338, 338, 338, 348, 348, 348], "ζ = 1/4*": [68, 68, 108, 321, 321, 336, 357, 363, 363], "ζ = 1/2": [129, 129, 205, 306, 306, 318, 377, 377, 381], "ζ = 3/4*": [179, 179, 273, 289, 293, 293, 386, 386, 393], "ζ = 1": [199, 199, 273, 284, 284, 300, 387, 389, 389]}, "(ζ, ζ, 0)": {"ζ = 0": [0, 0, 0, 338, 338, 338, 348, 348, 348], "ζ = 1/4*": [68, 95, 162, 308, 325, 337, 354, 367, 376], "ζ = 1/2": [127, 176, 255, 281, 321, 354, 360, 370, 394], "ζ = 3/4*": [172, 241, 256, 274, 294, 326, 380, 384, 391], "ζ = 1": [199, 199, 273, 284, 284, 300, 387, 389, 389]}, "(ζ, ζ, ζ)": {"ζ = 0": [0, 0, 0, 338, 338, 338, 348, 348, 348], "ζ = 1/8*": [48, 48, 107, 322, 332, 332, 355, 355, 365], "ζ = 1/4": [90, 90, 201, 319, 325, 325, 364, 364, 381], "ζ = 3/8*": [118, 118, 277, 323, 323, 337, 368, 368, 380], "ζ = 1/2": [127, 127, 317, 324, 324, 352, 365, 370, 370]}}, "density_of_states": {"bin_width_cm-1": 20, "percent_of_modes": [0, 0, 0, 1, 1, 2, 4, 4, 4, 4, 2, 2, 2, 8, 10, 10, 8, 6, 14, 18]}, "mean_frequency_cm-1": 293, "mean_frequency_by_element_cm-1": {"Co": 247, "Si": 316}, "debye_temperature_of_the_mean_frequency_K": 562, "widest_gap_cm-1": 0, "zero_point_energy_meV_per_atom": 54.4, "vibrational_free_energy_meV_per_atom": {"50 K": 54, "100 K": 53, "200 K": 45, "298 K": 29, "600 K": -61, "1000 K": -238}, "vibrational_entropy_J_per_K_mol_atoms": {"50 K": 0.6, "100 K": 3.5, "200 K": 12.3, "298 K": 20.0, "600 K": 35.9, "1000 K": 48.3}, "isochoric_heat_capacity_J_per_K_mol_atoms": {"50 K": 1.8, "100 K": 7.8, "200 K": 17.3, "298 K": 21.0, "600 K": 23.9, "1000 K": 24.5}, "isochoric_specific_heat_at_298_K_J_per_g_K": 0.547, "mean_on_site_force_constant_N_per_m": {"Co": 244, "Si": 174}, "rms_displacement_along_one_axis_at_298_K_Å": {"Co": 0.064, "Si": 0.068}, "rms_displacement_along_one_axis_at_0_K_Å": {"Co": 0.037, "Si": 0.046}}, "measured": ["Measured: Debye temperature 520 K (calorimetric, low-temperature specific heat).", "Measured: heat capacity 15.62 cal/(mol K) (293 K).", "Measured: heat capacity 65.47 J/(mol K) (298.15 K).", "Measured: heat capacity 15.62 cal/(mol K), or 21.78 J/(K·mol of atoms) (293 K).", "Measured: standard entropy 15.3 cal/(mol K) (CaF2 type, 298 K).", "Measured: standard entropy 15.3 cal/(mol K), or 21.3 J/(K·mol of atoms) (CaF2 type, 298 K)."], "structure": {"cell": {"a": 5.315}, "sites": [["Co", "4a", 0, 0, 0], ["Si", "8c", 0.25, 0.25, 0.25]], "relaxed_in": "r²SCAN", "starting_structure": "a measured one from the Crystallography Open Database"}, "ground_state": {"method": "r²SCAN", "program": "dft", "energy_above_hull_meV_per_atom": 0, "magnetic_order": "none"}, "notes_on_the_results": {"notes": ["The zone's boundary is listed only where a wave doubles the cell. The softest mode there has 66% of its kinetic energy on Co and 34% on Si, and moves the atoms mostly across the wavevector. Co moves furthest.", "The spectrum has no gap wider than 6 cm⁻¹."]}, "run_times": {"this_property": ["r²SCAN single point (3 atoms, 16×16×16 k-mesh): 2 s on 4 vCPUs (AMD EPYC).", "r²SCAN single point, 14 runs: from 10 s (3 atoms, 16×16×16 k-mesh) to 89 s (12 atoms, 1,024 k-points) on 16 vCPUs, summing to 9.1 min.", "phonopy, phonon spectrum and thermal properties from given force constants (3 atoms): 2 s on 4 vCPUs (Intel Xeon).", "phonopy, phonon density of states from given force constants (3 atoms): 2 s on 4 vCPUs (Intel Xeon).", "phonopy, phonon dispersion from given force constants (3 atoms): 2 s on 4 vCPUs (Intel Xeon).", "Together these used 2.4 vCPU-hours."]}}